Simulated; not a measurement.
{"formula": "Ta2W2O11", "space_group": "R-3m", "property": "core-level binding energy in X-ray photoemission", "of": {"line": "Ta 4f7/2"}, "method": {"name": "HSE06 without the valence electrons' spin–orbit coupling, with a core electron taken out of one atom in a supercell of 60 atoms, and the valence electrons relaxed (ΔSCF)", "program": "dft", "known_error": "In our tests without moments, this calculation in HSE06 put 15 measured lines of elements past Ti too low by 0.4 to 2.8 eV, so only differences between one element's crystals should be set against measurements."}, "notes": ["The hole leaves the supercell charged. The DFT code adds 0.53 eV for its periodic images, with the electrons' permittivity of 3.7 to 4.2 that it gives in r²SCAN.", "Counted from the valence band's top, an energy tells as much of that top as of the atom's charge, and a spectrum that is counted from the Fermi level would lie higher.", "By the DFT code's own estimate, its PAW data for the atom with the hole could move these energies by up to 0.25 eV.", "The energies are the calculation's own, with no measured line to set their scale. In the supercell, the DFT code's search for a lower state of the electrons was off. Satellites, vibrations and surfaces are left out.", "The remaining notes are on the crystal's structure and ground state.", "In a wide-gap oxide of Ti, V, Nb, Ta, Mo or W, the gap in r²SCAN+rVV10 is typically 0 to 15% below the measured edge of absorption, by our tests.", "With spin–orbit coupling a gap in r²SCAN+rVV10 is usually too narrow, so it needn't be nearer the real one than the gap without."], "values": {"binding_energy_from_the_valence_band_top_eV": 22.75, "counted_from": "the valence band's top"}, "structure": {"cell": {"a": 5.644, "c": 24.981}, "sites": [["Ta", "6c", 0, 0, 0.1271], ["W", "6c", 0, 0, 0.3843], ["O", "6c", 0, 0, 0.3153], ["O", "9d", 0.5, 0, 0.5], ["O", "18h", 0.1611, 0.8389, 0.0754]], "relaxed_in": "r²SCAN+rVV10", "starting_structure": "a calculated one from the Open Quantum Materials Database"}, "ground_state": {"method": "r²SCAN+rVV10", "program": "dft", "energy_above_hull_meV_per_atom": 58, "magnetic_order": "none"}, "notes_on_the_results": {"notes": ["The same calculation in plain r²SCAN gives 23.84 eV. Part of that difference is the core's own, and alike in all of the element's crystals."]}, "run_times": {"this_property": ["HSE06 single point (15 atoms, 36 k-points): 9 s on 16 vCPUs (AMD EPYC).", "r²SCAN DFPT permittivity and Born charges with their ground state (15 atoms, 49 k-points, further k-points of its own for the field's response): 13 s on 16 vCPUs (AMD EPYC).", "pydefect, image-charge correction: 2 s on 4 vCPUs (AMD EPYC).", "HSE06 ΔSCF core-level binding energy from a ground state and a spin-polarised core-hole run (60 atoms, 9 k-points): 20 min on 16 vCPUs (AMD EPYC).", "r²SCAN+rVV10 single point (15 atoms, 36 k-points): 6 s on 4 vCPUs (AMD EPYC).", "r²SCAN single point (15 atoms, 36 k-points): 6 s on 4 vCPUs (AMD EPYC).", "r²SCAN ΔSCF core-level binding energy from a ground state and a spin-polarised core-hole run (60 atoms, 9 k-points): 58 s on 16 vCPUs (AMD EPYC).", "Together these used 5.8 vCPU-hours."]}}